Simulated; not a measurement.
{"property": "core-level binding energies and their shifts (XPS)", "surface": "bare Pd(111)", "species": "AcOH (acetic acid), adsorbed whole. 1 of its O is bonded to 1 Pd of the surface.", "structure_from": "r²SCAN+rVV10 in our DFT code relaxed it, after a search with a learned potential. It's the lowest structure found in which the adsorbate stays whole, and its reactions, which may lead lower, weren't searched for. In that functional it lies at -0.88 eV from the clean slab and the free adsorbate.", "series": ["Core levels after adsorption of AcOH on the close-packed faces of bare metals, changing the metal"], "slab": "The slab was cut from the bulk crystal, with 4 atomic layers. The lowest 2 are held at the bulk's places. Here its cell has 64 Pd, 2 C, 2 O and 4 H in all, on 1.05 nm², which makes 0.95 of the added species per nm².", "definition": "A binding energy is the energy that takes one electron out of that atom's core shell, with the other electrons relaxed and the nuclei held, as in the main line of an X-ray photoelectron spectrum (XPS). It counts from the Fermi level. For a shift from a gas, the clean face's work function is added. A shift is this line less the other, so that a positive one is a higher binding energy. Its initial-state part is the change in the depth of the shell's Kohn–Sham level without a hole, and its final-state part is the rest, which is negative where the hole is better screened. Satellites, multiplets and vibrations are left out.", "method": "Plane-wave PAW DFT in VASP 6.6.1, in r²SCAN, RPBE and PBEsol, all on that one structure, with a cutoff of 450 eV, real-space projectors, Gaussian smearing of 0.15 eV, a shifted 3×3 mesh, and the Coulomb kernel cut off across the vacuum. The PAW files are Pd, C, O and H. Each energy is the difference of two self-consistent total energies, with and without the hole (ΔSCF). The hole is spherical and has no spin, and the rest of the core is frozen. The runs have no spin. The electron goes to the Fermi level. Our own classical correction, for a charge and its mirror image with the calculated dipole, takes out the repulsion of the hole's periodic images. Charges are Bader's, from critic2, and count the hole's own. They're only a rough guide to a shift, since a hole makes its atom's basin swell, and the border between two atoms of one element moves easily. So a species' gain of Bader electrons overstates what the hole draws from the slab, most of all where its atom is bonded to the surface. A bond here is a distance within about 0.4 Å of the sum of two covalent radii.", "scale": "The calculation gives only differences, so each functional is made to match one measured line of each element, which no shift depends on: O 1s at 539.9 eV in H2O gas (as given by Ozaki et al., 2016); C 1s at 290.84 eV in CH4 gas (as given by Wang and Chong, 2025); Pd 3d5/2 at 335.08 eV from the Fermi level in palladium (as given by NIST Technical Note 1289).", "known_errors": "Our lab check was on faces of metals, clean and with atoms or small molecules. r²SCAN missed 19 measured shifts of the substrate's own top atoms by 0.07 eV on average, or 20% of their mean size (RPBE by 0.06 eV and PBEsol by 0.06 eV), and by 0.1 at most, and had the right sign in 15 of the 15 of 0.2 eV or more. It missed 34 binding energies by 0.20 eV on average, or 0.05% (RPBE by 0.26 eV and PBEsol by 0.27 eV), and by 0.7 at most. In a change of those from one species or surface to another it missed by 0.29 eV, or 23% of the changes' mean size. That met our own marks. On the molecules by which we chose the PAW files, r²SCAN's shifts differed on average from those of all-electron PySCF, whose whole core relaxes, by 0.03 eV for O (2%; 8 molecules; 0.05 eV in the final-state part alone), 0.05 eV for C (1%; 10 molecules; 0.03 eV in the final-state part alone) and 0.12 eV for Pd (in a shift of only 0.0; 2 molecules; 0.01 eV in the final-state part alone). In tests on Al, Cu or Ru, a line moved by 0.02 eV on average and 0.07 at most with the holes twice as far apart, at the same coverage (6 holes, in PBEsol); by 0.01 eV on average and 0.02 at most with a finer k-mesh (6 holes, in PBEsol); by 0.04 eV on average and 0.14 at most with a cutoff of 600 eV and exact projectors (6 holes, in r²SCAN). At the top of a tall species the holes' distance moved one by 0.11 eV. No thicker slab of a metal was tested. No shift of a surface species from a free molecule was checked against measurements, and such a one also has the error of the face's vacuum level. The lines are for this coverage, and include the field of the species in the other cells. In three PBEsol tests outside metals, a quarter of the coverage moved a line by 0.14 to 0.37 eV, or 14 to 27% of the species' change to the vacuum level. A line also depends on its structure: bonds 0.02 Å shorter moved one molecule's Hf 4f by 0.22 eV.", "substrate": {"about": "Its own lines are of a hole in a supercell of 64 atoms of the bulk crystal, at the slab's calculated lattice. The scales' crystals have lattices of their own, so even a pure metal's line can differ a little from the one that sets its scale.", "binding_energy_eV": {"Pd 3d5/2": {"r²SCAN": 335.09, "RPBE": 335.09, "PBEsol": 335.09}}, "clean_face's_work_function_eV": {"r²SCAN": 5.28, "RPBE": 5.08, "PBEsol": 5.4}, "work_function_with_the_species_in_r²SCAN_eV": 4.39}, "lines": [{"line": "O 1s", "atom": "O1", "which_is": "O in AcOH, bonded to C, and to Pd of the surface", "atoms_like_it_with_itself": 1, "bond_lengths_ang": {"C": [1.23], "surface Pd": [2.18]}, "height_over_the_clean_face's_outermost_heavy_atom_ang": 2.2, "binding_energy_eV": {"r²SCAN": 531.83, "RPBE": 531.73, "PBEsol": 531.78}, "shifts": [{"from": "free AcOH's O bonded to C", "eV": {"r²SCAN": -1.08, "RPBE": -1.29, "PBEsol": -1.09}, "initial-state_part_in_r²SCAN_eV": 1.92, "final-state_part_in_r²SCAN_eV": -3.0}], "in_r²SCAN": {"bader_charge_without_and_with_the_hole_e": [-1.17, -0.72], "species'_gain_of_bader_electrons_with_the_hole": 0.51, "correction_for_the_hole's_images_already_included_eV": -0.04}}, {"line": "C 1s", "atom": "C2", "which_is": "C in AcOH, bonded to 2 O and C", "atoms_like_it_with_itself": 1, "bond_lengths_ang": {"O": [1.23, 1.31], "C": [1.49]}, "height_over_the_clean_face's_outermost_heavy_atom_ang": 3.1, "binding_energy_eV": {"r²SCAN": 287.76, "RPBE": 287.51, "PBEsol": 287.6}, "shifts": [{"from": "free AcOH's C bonded to 2 O and C", "eV": {"r²SCAN": -2.22, "RPBE": -2.39, "PBEsol": -2.17}, "initial-state_part_in_r²SCAN_eV": 1.42, "final-state_part_in_r²SCAN_eV": -3.64}], "in_r²SCAN": {"bader_charge_without_and_with_the_hole_e": [1.59, 0.36], "species'_gain_of_bader_electrons_with_the_hole": 0.83, "correction_for_the_hole's_images_already_included_eV": -0.01}}, {"line": "O 1s", "atom": "O3", "which_is": "O in AcOH, bonded to H and C", "atoms_like_it_with_itself": 1, "bond_lengths_ang": {"H": [1.0], "C": [1.31]}, "height_over_the_clean_face's_outermost_heavy_atom_ang": 2.9, "binding_energy_eV": {"r²SCAN": 533.0, "RPBE": 532.92, "PBEsol": 532.86}, "shifts": [{"from": "free AcOH's O bonded to H and C", "eV": {"r²SCAN": -1.85, "RPBE": -2.02, "PBEsol": -1.89}, "initial-state_part_in_r²SCAN_eV": 1.11, "final-state_part_in_r²SCAN_eV": -2.96}], "in_r²SCAN": {"bader_charge_without_and_with_the_hole_e": [-1.23, -0.79], "species'_gain_of_bader_electrons_with_the_hole": 0.5, "correction_for_the_hole's_images_already_included_eV": -0.06}}, {"line": "C 1s", "atom": "C4", "which_is": "C in AcOH, bonded to 3 H and C", "atoms_like_it_with_itself": 1, "bond_lengths_ang": {"H": [1.09, 1.09, 1.09], "C": [1.49]}, "height_over_the_clean_face's_outermost_heavy_atom_ang": 4.6, "doubt": "With a hole in every cell the work function is under 2 eV, so the species probably draws too many electrons. In one such test, putting the holes twice as far apart cut those by 30%, and the line by 0.11 eV. The hole draws much of an electron from the slab, although it lies over 4 Å above the surface. That state may be weak in a spectrum, whose main line would then lie higher.", "binding_energy_eV": {"r²SCAN": 285.73, "RPBE": 285.75, "PBEsol": 285.54}, "shifts": [{"from": "free AcOH's C bonded to 3 H and C", "eV": {"r²SCAN": -0.56, "RPBE": -0.67, "PBEsol": -0.63}, "initial-state_part_in_r²SCAN_eV": 1.03, "final-state_part_in_r²SCAN_eV": -1.59}], "in_r²SCAN": {"bader_charge_without_and_with_the_hole_e": [0.01, -1.11], "species'_gain_of_bader_electrons_with_the_hole": 0.43, "correction_for_the_hole's_images_already_included_eV": -0.32}}, {"line": "Pd 3d5/2", "atom": "Pd5", "which_is": "surface Pd bonded to 9 Pd, and to O of the species", "atoms_like_it_with_itself": 1, "bond_lengths_ang": {"Pd": "2.77 to 2.81", "species O": [2.18]}, "height_over_the_clean_face's_outermost_heavy_atom_ang": 0.1, "binding_energy_eV": {"r²SCAN": 335.08, "RPBE": 335.05, "PBEsol": 335.07}, "shifts": [{"from": "the substrate's own line", "eV": {"r²SCAN": 0.0, "RPBE": -0.03, "PBEsol": -0.02}, "initial-state_part_in_r²SCAN_eV": 0.02, "final-state_part_in_r²SCAN_eV": -0.02}], "in_r²SCAN": {"bader_charge_without_and_with_the_hole_e": [0.14, 0.28], "correction_for_the_hole's_images_already_included_eV": 0.0}}], "agreement_of_the_functionals": {"shifts_whose_sign_they_agree_on": 4, "shifts_whose_sign_they_disagree_on": 0, "other_shifts_within_0.1_eV_of_zero_in_one_or_more": 1, "their_mean_span": "0.15 eV, or 13% of the shifts' mean size"}, "clean_face's_top_atoms'_binding_energies_in_r²SCAN_eV": ["Pd bonded to 9 Pd, 0.0 Å deep: 334.83", "Pd bonded to 12 Pd, 2.2 Å deep: 335.02"], "structure": {"about": "In Å, with z along the outward normal. The atoms with lines are numbered, and the rest of the species and the slab's nearest atoms follow.", "cell_ang": [[11.004, 0.0, 0.0], [-5.502, 9.529, 0.0], [0.0, 0.0, 22.0]], "atoms": ["O1 0.00 0.00 0.00", "C2 0.75 0.42 0.88", "O3 1.87 1.07 0.65", "C4 0.46 0.22 2.33", "Pd5 0.24 0.14 -2.16", "H 1.20 -0.46 2.74", "H -0.54 -0.19 2.45", "H 0.55 1.17 2.86", "H 2.03 1.16 -0.33", "Pd 3.01 0.13 -2.25", "Pd 1.62 2.53 -2.25", "Pd -2.53 0.13 -2.25", "Pd -1.14 2.53 -2.25", "Pd 1.62 -2.26 -2.25", "Pd -1.15 -2.27 -2.25", "Pd 1.59 0.92 -4.47", "Pd 0.23 -1.44 -4.48", "Pd -1.14 0.93 -4.48", "Pd 4.37 2.52 -2.24"]}, "run_times": ["the ground state of a slab in VASP, in PBEsol and then RPBE and then r²SCAN (72 atoms): 1,928 s on 16 vCPUs (Intel Xeon).", "a core hole of a slab in VASP, in PBEsol and then RPBE and then r²SCAN, 5 runs (72 atoms): 1,863 to 2,616 s each on 16 vCPUs (AMD EPYC, Intel Xeon)."]}